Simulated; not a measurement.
{"formula": "RbMg4BiSb2", "space_group": "P4/mmm", "property": "orbital make-up of the electronic states", "method": {"name": "r²SCAN+rVV10, with Löwdin's projections of the states", "program": "our DFT code", "known_error": "In our tests on 61 crystals, our DFT code and VASP agreed within 0.05 eV on a centre and 1 point on a share nine times in ten, but another choice of orbitals often changes a share by 10 to 60% of itself, and typically moves a centre by 0.1 eV, or by 0.3 for an early metal's d and 0.7 for a metal's p."}, "notes": ["Our DFT code projects the states on free atoms' orbitals, made orthogonal by Löwdin's method, and our own script averages over energy, so counts and shares are approximate.", "A shell's centre is the mean energy of the middle 80% of its filled states, over all its element's atoms, and its marks are the means around their 10% and 90% points. Its count includes its share of the bonds, so a formally empty shell has one too.", "Energies are from the valence-band top, and states are counted down to −17 eV. A shell may have gaps between its marks, so its centre is a mean and needn't be a level. Weight in a distant band can pull a mark far out, and the centre too.", "The shares of the highest filled and the lowest empty state are means over any states that are degenerate with them. Those within 0.3 eV can differ, since a flatter band nearby can outweigh that state.", "These states are calculated without spin–orbit coupling, which would split Bi 6p, Rb 4p and Sb 5p.", "The remaining notes are on the crystal's structure and ground state.", "Without spin–orbit coupling, the gap in r²SCAN+rVV10 of a compound of Pb, Bi or Po can be far wider than the real one, as it is in PbTe and Bi₂Te₃.", "With spin–orbit coupling a gap in r²SCAN+rVV10 is usually too narrow, so it needn't be nearer the real one than the gap without."], "caution": "Some of these results are doubtful; see the notes after them.", "values": {"filled_shells": {"Rb 4p": {"electrons_per_atom": 6.0, "centre_eV": -11.66, "lower_mark_eV": -11.7, "upper_mark_eV": -11.6}, "Bi 6s": {"electrons_per_atom": 1.8, "centre_eV": -10.97, "lower_mark_eV": -11.2, "upper_mark_eV": -8.5}, "Bi 6p": {"electrons_per_atom": 5.0, "centre_eV": -2.5, "lower_mark_eV": -4.0, "upper_mark_eV": -0.7}, "Sb 5s": {"electrons_per_atom": 1.8, "centre_eV": -8.58, "lower_mark_eV": -8.8, "upper_mark_eV": -5.8}, "Sb 5p": {"electrons_per_atom": 4.7, "centre_eV": -1.5, "lower_mark_eV": -3.2, "upper_mark_eV": -0.5}}, "shares_within_0.3_eV_of_the_valence_band_top_percent": {"Sb 5p": 67, "Bi 6p": 28, "Sb 5s": 1, "the rest": 4}, "shares_within_0.3_eV_of_the_conduction_band_bottom_percent": {"Sb 5p": 3, "Bi 6s": 1, "the rest": 96}, "shares_of_the_highest_filled_state_percent": {"Sb 5p": 73, "Bi 6p": 23, "Sb 5s": 1, "the rest": 4}, "shares_of_the_lowest_empty_state_percent": {"Bi 6s": 1, "the rest": 99}}, "structure": {"cell": {"a": 4.726, "c": 11.241}, "sites": [["Rb", "1a", 0, 0, 0], ["Mg", "4i", 0, 0.5, 0.3332], ["Bi", "1b", 0, 0, 0.5], ["Sb", "2h", 0.5, 0.5, 0.1963]], "relaxed_in": "r²SCAN+rVV10", "starting_structure": "a calculated one from the Open Quantum Materials Database"}, "ground_state": {"method": "r²SCAN+rVV10", "program": "our DFT code", "energy_above_hull_meV_per_atom": 19, "magnetic_order": "none"}, "notes_on_the_results": {"notes": ["The highest energy at which Rb 4p holds most of the states is −11.55 eV, and the next band begins 0.20 eV above that.", "The rest of the states lies in shells that aren't named, such as most elements' outer s, or in no orbital, as between the atoms. At the conduction-band bottom it is so large that the named shells are a poor description. Most metals' empty p shells aren't projected on, so their neighbours' counts and shares take in part of that weight."]}, "run_times": {"this_property": ["Our DFT code, r²SCAN+rVV10 single point with density of states (8 atoms, 108 k-points, 720-point k-mesh for the density of states): 19 s on 16 vCPUs (Intel Xeon)."]}}